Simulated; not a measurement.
{"formula": "CaNb2O6", "space_group": "P-31m", "property": "infrared spectrum", "method": {"name": "r²SCAN, from the harmonic vibrations at Γ and the Born charges", "program": "dft", "known_error": "In our tests of r²SCAN on 200 measured infrared and Raman lines of 41 crystals, half of the frequencies were within 1.6% and nine in ten within 7%, soft ones worst, but no intensity was compared with a measurement."}, "notes": ["By symmetry, the optical modes are 2A1g + 4Eg, seen in Raman spectra alone; 3A2u + 4Eu, seen in infrared spectra alone; and A1u + 2A2g, seen in neither.", "Only a few kinds of bond are examined in naming a mode's motion, so it may also stretch others.", "The lines are at their harmonic, transverse frequencies, and a negative one is imaginary. Stability away from Γ wasn't calculated. Intensities are areas, averaged over directions and for a mole of the formula as it's written. A relative one has the largest as 100, and is null where symmetry forbids the line. Brackets give the direction of the field that is absorbed. Only the main shares of the kinetic energy are given.", "The remaining notes are on the crystal's structure and ground state.", "In a wide-gap oxide of Ti, V, Nb, Ta, Mo or W, the gap in r²SCAN is typically 0 to 15% below the measured edge of absorption, by our tests."], "caution": "Some of these results are doubtful; see the notes after them.", "structure": {"cell": {"a": 5.276, "c": 4.953}, "sites": [["Ca", "1a", 0, 0, 0], ["Nb", "2d", "1/3", "2/3", 0.5], ["O", "6k", 0.3695, 0, 0.283]], "relaxed_in": "r²SCAN", "starting_structure": "a calculated one from the Open Quantum Materials Database"}, "values": {"infrared_active_lines": 7, "strongest_line_cm-1": null, "as_calculated_for_the_unstable_structure": {"strongest_line_cm-1": 235, "its_intensity_km_per_mol": 6287, "total_intensity_km_per_mol": 12474, "highest_polar_longitudinal_frequency_cm-1": 746, "lines": [{"frequency_cm-1": -110, "symmetry": "A2g", "relative_intensity": null, "raman_active": false, "kinetic_energy": "Nb 100%"}, {"frequency_cm-1": 182, "symmetry": "A2u (∥ c)", "relative_intensity": 4, "raman_active": false, "kinetic_energy": "Ca 55%, O 44%"}, {"frequency_cm-1": 189, "symmetry": "Eu (⊥ c)", "relative_intensity": 17, "raman_active": false, "kinetic_energy": "Ca 85%"}, {"frequency_cm-1": 212, "symmetry": "Eg", "relative_intensity": null, "raman_active": true, "kinetic_energy": "O 97%"}, {"frequency_cm-1": 235, "symmetry": "Eu (⊥ c)", "relative_intensity": 100, "raman_active": false, "kinetic_energy": "O 63%, Nb 34%", "motion": "stretches Nb–O"}, {"frequency_cm-1": 265, "symmetry": "A2u (∥ c)", "relative_intensity": 1, "raman_active": false, "kinetic_energy": "O 57%, Ca 32%"}, {"frequency_cm-1": 309, "symmetry": "A1g", "relative_intensity": null, "raman_active": true, "kinetic_energy": "O 100%"}, {"frequency_cm-1": 335, "symmetry": "Eg", "relative_intensity": null, "raman_active": true, "kinetic_energy": "Nb 91%"}, {"frequency_cm-1": 398, "symmetry": "Eu (⊥ c)", "relative_intensity": 54, "raman_active": false, "kinetic_energy": "O 98%", "motion": "stretches Nb–O"}, {"frequency_cm-1": 428, "symmetry": "A2g", "relative_intensity": null, "raman_active": false, "kinetic_energy": "O 100%", "motion": "stretches Nb–O"}, {"frequency_cm-1": 496, "symmetry": "Eg", "relative_intensity": null, "raman_active": true, "kinetic_energy": "O 100%", "motion": "stretches Nb–O"}, {"frequency_cm-1": 510, "symmetry": "Eu (⊥ c)", "relative_intensity": 1, "raman_active": false, "kinetic_energy": "O 98%", "motion": "stretches Nb–O"}, {"frequency_cm-1": 554, "symmetry": "A2u (∥ c)", "relative_intensity": 20, "raman_active": false, "kinetic_energy": "O 69%, Nb 31%", "motion": "stretches Nb–O"}, {"frequency_cm-1": 632, "symmetry": "Eg", "relative_intensity": null, "raman_active": true, "kinetic_energy": "O 94%", "motion": "stretches Nb–O"}, {"frequency_cm-1": 704, "symmetry": "A1g", "relative_intensity": null, "raman_active": true, "kinetic_energy": "O 100%", "motion": "stretches Nb–O"}, {"frequency_cm-1": 735, "symmetry": "A1u", "relative_intensity": null, "raman_active": false, "kinetic_energy": "O 100%", "motion": "stretches Nb–O"}]}}, "ground_state": {"method": "r²SCAN", "program": "dft", "energy_above_hull_meV_per_atom": 47, "magnetic_order": "none"}, "notes_on_the_results": {"notes": ["No line or strength counts as a value, since the structure is unstable.", "The Born charges, as means over directions and each element's atoms, are 2.81 for Ca, 6.27 for Nb and −2.56 for O. A line's dipole needn't follow from the mean Born charges, since their principal values run from 3.35 to 7.72 for Nb and from −4.29 to −1.01 for O.", "An imaginary frequency means that in r²SCAN the crystal would distort along that vibration. Moving the atoms along the vibration at 110i cm⁻¹ would lower the space group to P-3.", "The remaining notes are on the crystal's structure and ground state.", "The crystal lies 47 meV per atom above another structure of this formula, a measured one (COD 9000191) in space group Pbcn."]}, "run_times": {"this_property": ["r²SCAN DFPT Γ-point phonons, permittivity and Born charges with their ground state (9 atoms, 96 k-points, further k-points of its own for the field's response): 15 s on 16 vCPUs (AMD EPYC)."]}}